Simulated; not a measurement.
{"formula": "Nb3GeC2", "space_group": "P6_3/mmc", "property": "Bader charges", "method": {"name": "r²SCAN, with Bader's analysis of the density", "program": "our DFT code", "known_error": "In our tests on over 100 crystals, our DFT code's and VASP's mean charges of an element differed by 0.01 e in the median, and by about 0.3 e at most, in perchlorates, where our DFT code's match a calculation with all the electrons."}, "notes": ["Sites are numbered by element in the order of the structure's list, and are given only where an element's atoms differ by 0.05 e or more.", "A Bader charge is not an oxidation state: in a salt it's usually smaller, and in an alloy it also counts how the atoms share the space.", "Our own script averages the atoms' charges, and gives any maximum of the density on a bond between two like atoms of a non-metal or metalloid to those atoms.", "Electrons between the atoms, as in an electride, count as an atom's unless the density has a maximum there."], "structure": {"cell": {"a": 3.162, "c": 18.405}, "sites": [["Nb", "2a", 0, 0, 0], ["Nb", "4f", "1/3", "2/3", 0.1369], ["Ge", "2b", 0, 0, 0.25], ["C", "4f", "1/3", "2/3", 0.5713]], "relaxed_in": "r²SCAN", "starting_structure": "a calculated one from the Open Quantum Materials Database"}, "values": {"mean_charges_e": {"Nb": 1.51, "Ge": -0.84, "C": -1.84}, "charges_of_unlike_sites_e": {"Nb1": 1.81, "Nb2": 1.35}, "mean_basin_volumes_Å3": {"Nb": 12.4, "Ge": 19.7, "C": 11.4}}, "ground_state": {"method": "r²SCAN", "program": "our DFT code", "energy_above_hull_meV_per_atom": 33, "magnetic_order": "none"}, "run_times": {"this_property": ["Our DFT code, r²SCAN single point with Bader charges (12 atoms, 768 k-points): 28 s on 4 vCPUs (AMD EPYC)."]}}